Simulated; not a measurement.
{"title": "Infrared bands of the groups that end Si(100)-(2×1), with one NH₂ and one H on each dimer, and every NH₂ on the same side of the row", "sort": "a face's ending", "surface": "Si(100)-(2×1), with one NH₂ and one H on each dimer, and every NH₂ on the same side of the row", "series": [{"series": "faces that are ended with NHₓ", "what_changes": "the surface", "here": "Si(100)-(2×1), with one NH₂ and one H on each dimer, and every NH₂ on the same side of the row"}], "method": {"structures": "The slab was cut from the bulk crystal, with 7 atomic layers and an H-capped back. The lowest 2 layers and their H are held. The top's arrangement is the lowest in DFT of several that annealing with the learned potential PET-MAD-S proposed. r²SCAN+rVV10 in our DFT code relaxed the slab. The periodic cell is 10.87 by 10.87 Å at 90°, with about 10 Å of vacuum along z. For this record each method relaxed all but the 32 held atoms again, in that same cell, by our quasi-Newton optimiser on VASP's forces, to 0.015 eV/Å unless a doubt says otherwise.", "dft": "Plane-wave PAW DFT in VASP 6.6.1, with a cutoff of 520 eV, a 2×2 mesh of k-points shifted from Γ by 0.5 and 0.5 of a step, Gaussian smearing of 0.01 eV, a dipole correction, and no spin unless a note says so. A value is r²SCAN+rVV10's unless it names another method.", "vibrations": "Each method's force constants are from central differences of its forces, at ±0.03 Å, or ±0.015 Å for an H on C, N, O, F or another H. Only the atoms whose positions are listed move: the top's ending groups, and usually the atoms that hold them. The others are held in place, and atoms that a translation of the slab relates share their constants.", "bands": "A band gathers nearby modes with one assignment, and gives their summed intensity and their mean wavenumber, weighted by the intensities of r²SCAN+rVV10's modes. Another method's modes, and those with every moving H replaced by D, are matched by overlap, and left out where that is poor. Modes under 300 cm⁻¹ aren't given, nor the slab's own, nor most that are dark because like groups move out of phase. A band's coupling is the kinetic energy that the held neighbours would have as free masses, as a share of its own. It's stated from 4%, where the band is less sure, and the band is left out from 8%, or from 30% for a ligand's own motion. Some that are given still lie among the slab's own phonons, and would mix with them.", "assignments": "Our code makes the assignments, by each bond's share of the potential energy and the bends' kinetic energies. Shares are rough for bends, and for bonds in a ring or a bridge, so a name with a share under half is unsure too. “On” lists a group's bonded neighbours, and a dash says nothing of a bond's order. Symmetric and antisymmetric compare a bridge's bonds to like atoms, and otherwise the like bonds of the atom that is named first. A force constant is the Cartesian one between the bond's two atoms, along the bond, and not a valence one.", "intensities": "An intensity is the usual double-harmonic one, per mole of cells, for only the named directions of the field. The normal one is from the slope of the whole cell's dipole, so it includes the slab's screening, and is that for a field in the vacuum. That slope is found from the forces in fields of ±0.1 V/Å. The in-plane one sums both directions, from PBEsol's Born charges by perturbation theory, with no dipole correction. These are rough on so few k-points, and what their sum misses zero by is taken off the slab's own heavy atoms. ", "anharmonicity": "“With anharmonicity” is an estimate for stretches of H, which takes each bond as a Morse oscillator whose exponent is from DFT's forces at ±0.06 Å, with one exponent for all of a carbon's H. It's rough for hydrogen-bonded groups."}, "known_errors": ["Against 31 measured bands of groups on semiconductors, r²SCAN+rVV10's wavenumbers (with anharmonicity for stretches of H, and otherwise harmonic) are a median 0.6% off, or 12 cm⁻¹, with 12 too high. 30 are within 6%, and the worst is 7% off. Of 23 differences of 20 cm⁻¹ or more between like bands, 23 have the right sign, and their median error is 30%. That passed our marks, which were a median of 2.5%, nine in ten within 6%, four signs in five, and differences to 50%.", "Intensities weren't checked on surfaces. In 21 measured bands of 8 small gases, r²SCAN+rVV10's are a median 18% off, and lie between 0.7 and 1.6 times the measured ones, which are themselves unsure by 10 to 20%.", "On 10 structures, letting one more shell of atoms move moved the bands above 1200 cm⁻¹ by a median of under 0.1% (at most 0.9%), and moved or split the lower ones by a median 0.7% (at most 7.4%). The former's intensities of over 10 km/mol changed by a median of under 1% (at most 87%).", "On 10 structures, a cutoff of 800 eV with finer grids (or on a metal a finer k-mesh and semicore shells) moved the bands above 1200 cm⁻¹ by a median 0.4% (at most 0.9%), and moved or split the lower ones by a median 0.2% (at most 2.1%). The former's intensities of over 10 km/mol changed by a median 3% (at most 25%).", "Wavenumbers are unscaled, and are for this one structure at rest, with its periodic images moving in phase. Overtones, Fermi resonances, line widths, temperature, other conformers and sites, and coupling to groups that are held are all left out."], "on_this_surface": {"moving_atoms": "Si₈N₄H₁₂", "modes_given": "36 of 72", "bands": [{"assignment": "antisymmetric N–H stretch of NH₂ on Si", "at": "N73 N76 N83 N86", "modes": 4, "harmonic_per_cm": {"r²SCAN+rVV10": 3567, "rev-vdW-DF2": 3455, "PBEsol": 3485}, "with_anharmonicity_per_cm": 3408, "harmonic_with_D_per_cm": 2628, "normal_intensity_km_per_mol": {"r²SCAN+rVV10": 3.8, "rev-vdW-DF2": 3.4, "PBEsol": 3.1}, "in_plane_intensity_km_per_mol": {"PBEsol": 270}, "bond_Å": {"r²SCAN+rVV10": 1.013, "rev-vdW-DF2": 1.024, "PBEsol": 1.024}, "force_constant_eV_per_Å2": 41.3}, {"assignment": "symmetric N–H stretch of NH₂ on Si", "at": "N73 N76 N83 N86", "modes": 4, "harmonic_per_cm": {"r²SCAN+rVV10": 3476, "rev-vdW-DF2": 3368, "PBEsol": 3390}, "with_anharmonicity_per_cm": 3317, "harmonic_with_D_per_cm": 2513, "normal_intensity_km_per_mol": {"r²SCAN+rVV10": 15, "rev-vdW-DF2": 12, "PBEsol": 15}, "in_plane_intensity_km_per_mol": {"PBEsol": 31}, "bond_Å": {"r²SCAN+rVV10": 1.014, "rev-vdW-DF2": 1.024, "PBEsol": 1.024}, "force_constant_eV_per_Å2": 41.3}, {"assignment": "Si–H stretch of SiH on three Si", "at": "Si51 Si52 Si53 Si54", "modes": 4, "harmonic_per_cm": {"r²SCAN+rVV10": 2127, "rev-vdW-DF2": 2051, "PBEsol": 2066}, "range_per_cm": [2121, 2127], "with_anharmonicity_per_cm": 2045, "harmonic_with_D_per_cm": 1530, "normal_intensity_km_per_mol": {"r²SCAN+rVV10": 88, "rev-vdW-DF2": 84, "PBEsol": 71}, "in_plane_intensity_km_per_mol": {"PBEsol": 150}, "bond_Å": {"r²SCAN+rVV10": 1.498, "rev-vdW-DF2": 1.511, "PBEsol": 1.512}, "force_constant_eV_per_Å2": 15.5}, {"assignment": "scissor of NH₂ on Si", "at": "N73 N76 N83 N86", "modes": 4, "harmonic_per_cm": {"r²SCAN+rVV10": 1568, "rev-vdW-DF2": 1525, "PBEsol": 1501}, "harmonic_with_D_per_cm": 1164, "normal_intensity_km_per_mol": {"r²SCAN+rVV10": 41, "rev-vdW-DF2": 33, "PBEsol": 37}, "in_plane_intensity_km_per_mol": {"PBEsol": 38}}, {"assignment": "rock of NH₂ on Si", "at": "N73 N76 N83 N86", "modes": 4, "harmonic_per_cm": {"r²SCAN+rVV10": 862, "rev-vdW-DF2": 847, "PBEsol": 837}, "harmonic_with_D_per_cm": 655, "normal_intensity_km_per_mol": {"r²SCAN+rVV10": 0.0, "rev-vdW-DF2": 0.1, "PBEsol": 0.0}, "in_plane_intensity_km_per_mol": {"PBEsol": 400}}, {"assignment": "Si–N stretch of NH₂ on Si", "at": "N73 N76 N83 N86", "modes": 4, "harmonic_per_cm": {"r²SCAN+rVV10": 816, "rev-vdW-DF2": 788, "PBEsol": 801}, "range_per_cm": [794, 816], "harmonic_with_D_per_cm": 775, "normal_intensity_km_per_mol": {"r²SCAN+rVV10": 46, "rev-vdW-DF2": 37, "PBEsol": 40}, "in_plane_intensity_km_per_mol": {"PBEsol": 120}, "bond_Å": {"r²SCAN+rVV10": 1.744, "rev-vdW-DF2": 1.758, "PBEsol": 1.751}, "force_constant_eV_per_Å2": 19.9}, {"assignment": "bend of SiH on three Si", "at": "Si51 Si52 Si53 Si54", "modes": 8, "harmonic_per_cm": {"r²SCAN+rVV10": 616, "rev-vdW-DF2": 588, "PBEsol": 580}, "range_per_cm": [602, 627], "harmonic_with_D_per_cm": 456, "normal_intensity_km_per_mol": {"r²SCAN+rVV10": 1.7, "rev-vdW-DF2": 1.7, "PBEsol": 1.0}, "in_plane_intensity_km_per_mol": {"PBEsol": 2300}}, {"assignment": "wag of NH₂ on Si", "at": "N73 N76 N83 N86", "modes": 4, "harmonic_per_cm": {"r²SCAN+rVV10": 528, "rev-vdW-DF2": 523, "PBEsol": 521}, "range_per_cm": [528, 548], "harmonic_with_D_per_cm": 428, "normal_intensity_km_per_mol": {"r²SCAN+rVV10": 200, "rev-vdW-DF2": 190, "PBEsol": 190}, "in_plane_intensity_km_per_mol": {"PBEsol": 910}}], "agreement": "rev-vdW-DF2's wavenumbers lie a mean 2.9% below r²SCAN+rVV10's, and it agrees on the order of 4 of 4 pairs of bands 20 to 200 cm⁻¹ apart. PBEsol's wavenumbers lie a mean 3.0% below r²SCAN+rVV10's, and it agrees on the order of 4 of 4 pairs of bands 20 to 200 cm⁻¹ apart.", "positions_Å": "Si49 3.24 4.95 13.71; Si50 5.96 7.67 13.71; Si51 2.21 0.51 13.68; Si52 4.93 3.22 13.68; Si53 7.64 5.94 13.68; Si54 -0.51 -2.21 13.68; Si55 -2.20 -0.48 13.71; Si56 0.52 2.24 13.71; N73 2.93 5.45 15.36; H74 2.52 4.74 15.96; H75 2.43 6.32 15.48; N76 5.65 8.16 15.36; H77 5.15 9.03 15.48; H78 5.24 7.46 15.96; H79 2.59 0.13 15.08; H80 5.31 2.85 15.08; H81 8.02 5.56 15.08; H82 -0.13 -2.59 15.08; N83 -2.50 0.01 15.36; H84 -2.91 -0.69 15.96; H85 -3.00 0.88 15.48; N86 0.22 2.73 15.36; H87 -0.19 2.02 15.96; H88 -0.29 3.60 15.48"}, "run_times": ["r²SCAN+rVV10 relaxation in VASP, after a rough warm-up in PBEsol (88 atoms): 459 s on 32 vCPUs (AMD EPYC).", "r²SCAN+rVV10 force constants and dipole derivatives by finite differences in VASP, after a rough warm-up in PBEsol, 2 runs (88 atoms): 3,147 to 3,982 s each on 32 vCPUs (AMD EPYC).", "r²SCAN+rVV10 forces in two fields along the normal in VASP, after a rough warm-up in PBEsol (88 atoms): 411 s on 32 vCPUs (AMD EPYC).", "rev-vdW-DF2 relaxation in VASP, after a rough warm-up in PBEsol (88 atoms): 524 s on 16 vCPUs (AMD EPYC).", "rev-vdW-DF2 force constants and dipole derivatives by finite differences in VASP, after a rough warm-up in PBEsol, 2 runs (88 atoms): 2,318 to 2,878 s each on 16 vCPUs (AMD EPYC).", "rev-vdW-DF2 forces in two fields along the normal in VASP, after a rough warm-up in PBEsol (88 atoms): 446 s on 16 vCPUs (AMD EPYC).", "PBEsol relaxation in VASP, after a rough warm-up in PBEsol (88 atoms): 371 s on 16 vCPUs (AMD EPYC).", "PBEsol force constants and dipole derivatives by finite differences in VASP, after a rough warm-up in PBEsol, 2 runs (88 atoms): 1,508 to 1,886 s each on 16 vCPUs (AMD EPYC).", "PBEsol Born charges by perturbation theory in VASP, after a rough warm-up in PBEsol (88 atoms): 4,246 s on 16 vCPUs (AMD EPYC).", "PBEsol forces in two fields along the normal in VASP, after a rough warm-up in PBEsol (88 atoms): 375 s on 16 vCPUs (AMD EPYC)."]}